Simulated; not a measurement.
{"formula": "NaFeVS3", "space_group": "P2_1/m", "property": "band gap", "method": {"name": "HSE06, without phonons or spin–orbit coupling", "program": "dft", "known_error": "In our tests on 44 magnetic insulators of 3d metals, HSE06 missed the measured gap, mostly an edge of absorption, by 0.7 eV on average, and was usually too wide."}, "notes": ["Whether the gap is direct is judged in the zone of the magnetic cell, which is twice as large as the crystal's primitive cell and folds its bands.", "HSE06 can open a false gap in a magnetic chalcogenide, pnictide or intermetallic compound of V, Cr, Fe, Co or Ni that is really a metal, or make a real gap far too wide: in one of our tests three times the measured one.", "The remaining notes are on the crystal's structure and ground state.", "r²SCAN's large moments can open a gap in a chalcogenide or pnictide of Fe, Co or Ni that is really a metal, as FeSe is, though a real gap may also be over twice as wide.", "r²SCAN can choose the wrong magnetic order, or give one to a crystal that really has none."], "caution": "The crystal's structure or ground state is in some doubt; see the notes after the results.", "structure": {"cell": {"a": 7.518, "b": 3.612, "c": 9.421, "beta": 113.16}, "sites": [["Na", "2e", 0.2755, 0.25, 0.3046], ["Fe", "2e", 0.415, 0.25, 0.8787], ["V", "2e", 0.8063, 0.25, 0.3422], ["S", "2e", 0.4092, 0.25, 0.6436], ["S", "2e", 0.7316, 0.25, 0.0568], ["S", "2e", 0.9587, 0.25, 0.6275]], "relaxed_in": "r²SCAN", "starting_structure": "a calculated one from the Alexandria database"}, "values": {"band_gap_eV": 1.63, "gap_type": "indirect, but nearly direct", "least_direct_gap_eV": 1.65}, "ground_state": {"method": "r²SCAN", "program": "dft", "energy_above_hull_meV_per_atom": 22, "band_gap_eV": 0.33, "magnetic_order": "antiferromagnetic"}, "notes_on_the_results": {"notes": ["HSE06 was started in more than one way, since it can stay in whichever state of an open shell it begins with.", "The run that is given began from a filling of the orbitals that a search in PBEsol+U had found, with a U on the d or f orbitals in its semilocal first stage alone.", "It ends 4.1 meV per atom below the state that HSE06 reaches from r²SCAN's moments alone, on the same structure.", "Its run allowed the orbitals less symmetry than the structure, which wasn't relaxed in that state.", "If they have broken that symmetry, a distortion would probably widen the gap, and an edge may lie at only some of the k-points that the structure makes equivalent.", "The remaining notes are on the crystal's structure and ground state.", "The crystal's relaxation moved far from the starting structure."]}, "run_times": {"this_property": ["HSE06 single point with band energies (24 atoms, 18 k-points, bands at 10 k-points, spin-polarised): 1.8 min on 16 vCPUs (Intel Xeon).", "PBEsol+U single point (24 atoms, 8 k-points, spin-polarised): 27 s on 4 vCPUs (Intel Xeon).", "PBEsol+U search for the lowest filling of the orbitals (24 atoms, 8 k-points, spin-polarised, light settings): 2.6 min on 4 vCPUs (AMD EPYC).", "PBEsol+U single point (24 atoms, 8 k-points, spin-polarised): 32 s on 16 vCPUs (Intel Xeon).", "HSE06 single point with band energies (24 atoms, 18 k-points, bands at 10 k-points, spin-polarised): 16 min on 16 vCPUs (Intel Xeon).", "Together these used 5.0 vCPU-hours."]}}